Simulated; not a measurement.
{"formula": "SrHfO3", "space_group": "I4/mcm", "property": "point defect", "of": {"defect": "Cl on O's site", "site": ["O", "4a", 0, 0, 0.25]}, "method": {"name": "r²SCAN supercell at one k-point, searched from several starting structures in PBEsol, corrected for its size, and set against HSE06's band edges", "program": "VASP 6.6.1, with our DFT code for the band edges and the permittivity, and pydefect 0.10.1 for the correction", "known_error": "Twenty donors' levels were 0.15 eV from measured ones on average, but the seven deeper than 0.1 eV were 0.4 off and the worst 1.4; formation energies were 0.5 eV off for Schottky and Frenkel pairs, nearly all in halides, and a like calculation of neutral oxygen vacancies was 0.8 eV off."}, "notes": ["Charges from +1 to −1 were calculated, in a supercell of 60 atoms whose images lie 10.0 Å apart. There, at one mean-value k-point, away from Γ, VASP relaxed nine defect structures with PBEsol, and then, with r²SCAN, the best at each charge that the defect held. A relaxation stops, often at its first step in the second functional, once it is predicted to gain under 4 meV more in the first or 8 meV in the second, and that gain is counted. One that runs out of steps may have up to 50 meV left. The size correction (after Kumagai and Oba) uses a static permittivity of 26 to 38 by axis. Of two sites it is on the one that is lowest at a charge of +1, by 0.11 eV in PBEsol. Its other charges were started only there, and on another site its levels may differ.", "The remaining notes are on the crystal's structure and ground state.", "A real form can lie above another if it is made at high pressure or temperature. DFT can also misrank two forms, as r²SCAN puts rutile above anatase, and hcp Co above bcc.", "The gap in r²SCAN is typically 20 to 30% too narrow, by our tests.", "With spin–orbit coupling a gap in r²SCAN is usually too narrow, so it needn't be nearer the real one than the gap without."], "caution": "Some of these results are doubtful; see the notes after them.", "values": {"host_band_gap_eV": 5.72, "stable_charges": [1, 0], "transition_levels": [{"charges": "+1/0", "above_valence_band_eV": 5.71, "below_conduction_band_eV": 0.01, "kind": "shallow donor"}], "formation_energy_with_fermi_level_at_valence_band_top_eV": {"+1": -2.2, "0": 3.51, "-1": 9.57}, "formation_energy_with_fermi_level_in_mid_gap_eV": 0.66, "growth_for_these_energies": {"favours_the_defect": "most", "chemical_potentials_from_elements_at_0_K_eV": {"Cl": -3.71, "O": -5.67}, "in_equilibrium_with": ["solid SrCl₂ from the Materials Project", "solid HfO₂ from the Materials Project", "solid Hf₆O (structure by analogy)"]}}, "structure": {"cell": {"a": 5.742, "c": 8.295}, "sites": [["Sr", "4b", 0, 0.5, 0.25], ["Hf", "4c", 0, 0, 0], ["O", "4a", 0, 0, 0.25], ["O", "8h", 0.1958, 0.6958, 0]], "relaxed_in": "r²SCAN", "starting_structure": "a calculated one from the Materials Project"}, "ground_state": {"method": "r²SCAN", "program": "our DFT code", "energy_above_hull_meV_per_atom": 7, "magnetic_order": "none"}, "notes_on_the_results": {"notes": ["The perfect crystal gains by a distortion that a defect or a carrier set off in another calculation, so it is probably unstable at 0 K, and these numbers are for the undistorted form.", "Aligned by the mean electrostatic potential, HSE06's valence-band top lies 0.71 eV below r²SCAN's, and its conduction-band bottom 0.36 eV above r²SCAN's, whose gap is 4.66 eV with the supercell's settings. These values leave out spin–orbit coupling, which narrows the ground state's gap by 0.12 eV. Unless it is said below, a deep level stays put while those edges move, so its depth changes by that edge's shift.", "The level (+1/0) is shallow: no deeper state of its electron was found by a search that began in PBEsol, and a hydrogen-like model with a calculated band mass of 0.71 free-electron masses binds it by under 0.01 eV. No negative state was found to be stable in the gap (though the crossing (+1/−1) lies only 0.16 eV inside the conduction band).", "At a charge of +1, it has 2 Hf at 2.47 Å, 3 Sr at 2.83 to 3.17 Å and 3 O at 2.97 to 3.01 Å, where O had 2 Hf at 2.07 Å, 3 Sr at 2.87 Å and 3 O at 2.94 Å, and lies 0.4 Å off the site.", "At a charge of −1 it or the atoms near it can rearrange, but the best such structure that was found misses being stable by 0.33 eV where it comes nearest: it has 2 Hf at 2.47 Å, 2 Sr at 2.64 to 2.68 Å and 4 O at 2.70 to 3.00 Å, where O had 2 Hf at 2.07 Å, 1 Sr at 2.87 Å and 1 O at 2.94 Å, and lies 1.3 Å off the site.", "At a charge of 0 at least one starting structure didn't settle, or rearranged the whole cell, and is left out. At a charge of −1 the extra electrons spread widely from each of the search's usual starting structures that settled in PBEsol, whose conduction band lies too low. So three distorted starting structures were relaxed again at a k-point where that band lies 0.19 eV higher. The lowest structure that kept those electrons localised was relaxed in r²SCAN at the usual k-point, and kept them there too.", "Cl₂ and O₂ are taken as no richer than at 1000 K and 1 bar, and all else is at 0 K. With the Fermi level less than 2.20 eV above the valence-band top its energy is below zero, so it would form until it had pushed the Fermi level back.", "Only the nearest neighbours are listed, so longer bonds may be left out. HSE06 often makes so wide a gap too narrow, by a few tenths of an eV or, in the widest, by over 2 eV, so levels may lie further from one edge or both than is given, and one just inside the true gap may be missed. The edges' error also passes into the formation energies of charged states, and of those with a shallow or localised carrier.", "The remaining notes are on the crystal's structure and ground state.", "The crystal lies 7 meV per atom above another structure of this formula, one from the Materials Project in space group Pnma."]}, "run_times": {"this_property": ["Our DFT code, HSE06 single point with band energies (10 atoms, 75 k-points, bands at 2 k-points): 29 s on 16 vCPUs (AMD EPYC).", "Our DFT code, r²SCAN single point with band energies (10 atoms, 5×5×5 k-mesh, bands at 4 k-points): 9 s on 4 vCPUs (AMD EPYC).", "Our DFT code, r²SCAN DFPT Γ-point phonons, permittivity and Born charges with their ground state (10 atoms, 75 k-points, further k-points of its own for the field's response): 50 s on 4 vCPUs (Intel Xeon 6975P-C).", "pydefect, finite-size charge corrections, 12 runs: 1 to 3 s each on 4 vCPUs, summing to 26 s.", "Its runs, timed or not, include those on the perfect crystal, and any on an element, but not those behind its hull of competing phases."]}}